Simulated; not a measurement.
{"formula": "FeF6", "space_group": "C2/c", "property": "magnetic ordering temperature, exchange couplings and magnons", "method": {"name": "r²SCAN+U+rVV10 (U = 2.5 eV on Fe) fit to collinear orders' energies, with a classical Monte Carlo", "program": "The DFT code and UppASD 6.0.2", "known_error": "On oxides and fluorides with a U it was mostly too low, and came within a quarter of the measured ordering temperature for 7 of 9 in our first test but only 1 of 11 in a second, where it gave 0.1 to 2 times the measured one, and it was far too high for a ferromagnetic iodide."}, "notes": ["These values belong to the calculated collinear order, which may well not be the real one, and another order would have others.", "The couplings are from the energies of collinear orders, with the relaxed crystal held. 12 runs were made, in cells of up to 28 atoms. The k-meshes have 24 to 48 points.", "The model leaves out anisotropy, which can hold a collinear order against a small gain.", "The Curie–Weiss temperature is much rougher than an ordering temperature, and can have the wrong sign where couplings compete.", "A coupling's neighbours are the number of such pairs that an atom of its first site has, on average.", "With the same couplings, quantum spins S would have mean-field and Curie–Weiss temperatures (S + 1)/S times as large as these classical ones.", "With a U the couplings and magnons may still be too strong. Classical spins order too low, which can hide that in the temperature.", "The remaining notes are on the crystal's structure and ground state.", "In our tests on five chlorides and bromides, the gap in r²SCAN with a U was up to 1.5 eV too narrow. We have tested no fluoride, whose gap may be several eV too narrow.", "r²SCAN+U+rVV10 can choose the wrong magnetic order, or give one to a crystal that really has none."], "caution": "Some of these results are doubtful; see the notes after them.", "structure": {"cell": {"a": 2.997, "b": 9.318, "c": 13.974, "beta": 102.87}, "sites": [["Fe", "4c", 0.25, 0.25, 0], ["F", "8f", 0.0478, 0.0457, 0.7033], ["F", "8f", 0.2382, 0.372, 0.4635], ["F", "8f", 0.1286, 0.3248, 0.8855]], "relaxed_in": "r²SCAN+U+rVV10 (U = 2.5 eV on Fe)", "starting_structure": "a calculated one from the Materials Project"}, "values": {"curie_temperature_K": null, "mean_field_temperature_K": 94, "curie_weiss_temperature_K": 94, "model_keeps_the_order": false, "magnon_bandwidth_meV": null, "mean_spins_with_what_they_induce_μB": {"Fe": 4.0}, "chief_couplings": [{"pair": "Fe–Fe", "distance_Å": 3.0, "neighbours": 2, "J_meV": 12.1}, {"pair": "Fe–Fe", "distance_Å": 4.89, "neighbours": 2, "J_meV": 0.08}, {"pair": "Fe–Fe", "distance_Å": 4.89, "neighbours": 2, "J_meV": -0.04}, {"pair": "Fe–Fe", "distance_Å": 6.81, "neighbours": 2, "J_meV": -0.02}, {"pair": "Fe–Fe", "distance_Å": 7.42, "neighbours": 2, "J_meV": 0.0}]}, "ground_state": {"method": "r²SCAN+U+rVV10", "program": "dft", "energy_above_hull_meV_per_atom": 59, "magnetic_order": "ferromagnetic", "kind_of_order_is_decided_in_this_method": false}, "notes_on_the_results": {"notes": ["They are fitted to E = −Σ J e·e over pairs of unit vectors, so a positive J favours parallel spins. There are 5 couplings, out to 7.4 Å, which take in those of longer bonds. The fit has no separate term for 3 bonds within that reach. The fit misses the energies by 0.00 meV per spin, where those energies span 24 meV per spin.", "All of one atom's couplings add up to: Fe +24.3 meV.", "Cooled in UppASD, the model ends in another collinear order, 0.03 meV per spin below this order. That gain is 0.2% of the cooled state's energy. In that state the Fe–Fe pairs at 6.81 Å that are parallel in this order have a mean cosine of −1.00, and the Fe–Fe pairs at 7.42 Å that are parallel in this order have a mean cosine of −1.00.", "In a classical Monte Carlo (UppASD) the cooled state orders at 7.5 K, against 94 K in mean field. Since that state isn't the collinear order that was calculated, only the mean-field figure, which is nearly the same for both, is given as a value. Its couplings of over a twentieth of the strongest join the spins only into chains. The Monte Carlo's figure then rests on what little holds the order together, and on the shape of the sample that was simulated, so it isn't given as a value. Whether and where the real crystal orders would also depend on quantum fluctuations and on the anisotropy, which is left out.", "The remaining notes are on the crystal's structure and ground state.", "The magnetic order is undecided, since the lowest states are too close to rank with confidence."]}, "run_times": {"this_property": ["r²SCAN+U+rVV10 single point, 11 runs (spin-polarised): from 9 s (14 atoms, 48 k-points) to 13 s (28 atoms, 24 k-points) on 16 vCPUs (AMD EPYC), summing to 2.1 min.", "r²SCAN+U+rVV10 single point (14 atoms, 48 k-points, spin-polarised): 13 s on 4 vCPUs (AMD EPYC).", "UppASD, classical Heisenberg Monte Carlo temperature scan with the model's ground state (2 spins and 10 couplings per cell, supercells of some thousands of spins): 46 s on 16 vCPUs (AMD EPYC).", "Together these used 46 vCPU-minutes."]}}